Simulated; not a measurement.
{"formula": "Sc6RhTe2", "space_group": "P-62m", "property": "a calculation that gave no result", "of": {"calculation": "the spins' linear response", "settings": {"transition": "Curie", "functional": "r2SCAN"}}, "method": {"name": "the spins' linear response, for the crystal as relaxed in r²SCAN", "program": "dft"}, "caution": "The crystal's structure or ground state is in some doubt; see the notes after the results.", "structure": {"cell": {"a": 7.771, "c": 3.795}, "sites": [["Sc", "3f", 0.3913, 0, 0], ["Sc", "3g", 0.7592, 0, 0.5], ["Rh", "1a", 0, 0, 0], ["Te", "2d", "1/3", "2/3", 0.5]], "relaxed_in": "r²SCAN", "starting_structure": "a measured one from the Crystallography Open Database"}, "ground_state": {"method": "r²SCAN", "program": "dft", "energy_above_hull_meV_per_atom": 0, "magnetic_order": "ferromagnetic", "kind_of_order_is_decided_in_this_method": false}, "notes_on_the_results": {"notes": ["The calculation in r²SCAN gave no ordering temperature. In this calculation the moments die, so there is nothing to couple.", "The remaining notes are on the crystal's structure and ground state.", "The magnetic order is undecided, since the lowest states are too close to rank with confidence. DFT often gives a metal weak moments that the real one lacks, so this one's may not be real."]}, "run_times": {"this_calculation": ["r²SCAN single point (9 atoms, 112 k-points, spin-polarised, light settings): 39 s on 4 vCPUs (Intel Xeon)."]}}